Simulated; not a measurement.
{"formula": "Na2Fe3F8", "space_group": "C2/m", "property": "relaxed structure and formation energy", "method": {"name": "r²SCAN+U (U = 2.5 eV on Fe)", "program": "dft", "known_error": "On oxides and halides with a U in our tests, it missed measured formation enthalpies by 0.03 eV per atom and volumes by 1% on average. Its competing phases and elements may have used any of our builds. Put on one zero, their energies agreed within 0.13 meV per atom in nine of ten, but about one magnetic run in fifty ended in another state."}, "notes": ["A learned potential took the relaxation's first steps, and DFT finished it. No distortion of lower symmetry was looked for, except any that an order of spins or orbitals brings, so the crystal may be unstable against one.", "The hull is built from a list of measured and predicted phases of these elements, in the same method. Most of those were relaxed by a learned potential and then loosely by DFT, which in a few left the potential's cell as it was.", "The energies of the metals with a U, and of O₂, F₂ and Cl₂, each have a shift that is fitted to measured formation enthalpies.", "In our tests on fluorides of Cr and Co, the method favoured the metal's higher valence by about 0.2 eV per metal atom, which bears on the energy above the hull.", "A label such as Fe1 counts that element's sites, in the structure's order.", "The formation energy is relative to bcc Na, Fe's fitted energy and F₂'s fitted energy.", "Our list of phases has no other structure of this formula, so none was compared.", "In our tests on five chlorides and bromides, the gap in r²SCAN with a U was up to 1.5 eV too narrow. We have tested no fluoride, whose gap may be several eV too narrow.", "r²SCAN+U can choose the wrong magnetic order, or give one to a crystal that really has none."], "caution": "Some of these results are doubtful; see the notes after them.", "structure": {"cell": {"a": 11.169, "b": 6.408, "c": 5.314, "beta": 111.97}, "sites": [["Na", "4i", 0.2809, 0, 0.842], ["Fe", "2a", 0, 0, 0], ["Fe", "4h", 0, 0.2597, 0.5], ["F", "4i", 0.1049, 0, 0.4221], ["F", "4i", 0.3996, 0, 0.5845], ["F", "8j", 0.1114, 0.2168, 0.8975]], "relaxed_in": "r²SCAN+U (U = 2.5 eV on Fe)", "before_relaxation": {"source": "a guess, made by putting other elements into a known structure and scaling its cell", "space_group": "C2/m", "cell": {"a": 11.172, "b": 6.504, "c": 5.481, "beta": 109.55}, "sites": [["Na", "4i", 0.282, 0, 0.8573], ["Fe", "2a", 0, 0, 0], ["Fe", "4h", 0, 0.2611, 0.5], ["F", "4i", 0.1024, 0, 0.4118], ["F", "4i", 0.3957, 0, 0.5846], ["F", "8j", 0.1125, 0.2205, 0.8934]]}}, "values": {"formation_energy_eV_per_atom": -2.647, "energy_above_hull_meV_per_atom": 33, "band_gap_eV": 2.51, "gap_is_direct": false, "least_direct_gap_eV": 2.87, "density_g_per_cm3": 3.44, "volume_Å3_per_atom": 13.56, "magnetic_order": "ferromagnetic", "kind_of_order_is_decided_in_this_method": false, "net_moment_μB_per_formula_unit": 12.0, "dimensions_of_bonding": 3, "is_polar": false, "nearest_neighbours_Å": {"Fe–F": 2.03, "Na–F": 2.23}, "neighbours": {"Na": "6 F at 2.23 to 2.45 Å [distorted NaF₆ trigonal prism]", "Fe1": "6 F (4 at 2.07 and 2 at 2.11 Å) [FeF₆ octahedron, angles 82 to 98°]", "Fe2": "6 F (2 at 2.03, 2 at 2.05 and 2 at 2.16 Å) [FeF₆ octahedron, angles 79 to 99°]", "F1": "3 Fe (1 at 2.11 and 2 at 2.16 Å) and 1 Na at 2.36 Å", "F2": "2 Fe at 2.05 Å and 1 Na at 2.23 Å", "F3": "2 Fe at 2.03 and 2.07 Å (100° apart) and 2 Na at 2.33 and 2.45 Å"}, "shortest_distances_of_other_pairs_Å": {"Fe–Fe": 3.08, "Na–Fe": 3.41, "Na–Na": 3.8}, "lowest_mixture_of_other_formulas": [{"formula": "Na2FeF4", "space_group": "Pbam", "share_of_atoms": 0.538, "formation_energy_eV_per_atom": -2.801, "structure_is_by_analogy": true}, {"formula": "FeF2", "space_group": "P4_2/mnm", "share_of_atoms": 0.462, "formation_energy_eV_per_atom": -2.537, "structure_is_from": "the Materials Project"}], "energy_above_that_mixture_meV_per_atom": 33}, "notes_on_the_results": {"notes": ["Another state ties with parallel spins, which are shown by convention.", "Through its 6 F, Na shares edges with 2 Na and 3 Fe, and corners with 7 Fe. Through its 6 F, Fe1 shares edges with 2 Na and 4 Fe, and corners with 6 Na. Through its 6 F, Fe2 shares edges with 2 Na and 4 Fe, and corners with 4 Na.", "The magnetic order is undecided, since the lowest states are too close to rank with confidence.", "The gap depends on the order: in r²SCAN+U and on the same k-points, another state, with opposed spins and no net moment, has a gap that is 0.18 eV wider.", "Occupations of the d shells' natural orbitals, out of 1 for each spin, with U = 2.5 eV on Fe: Fe1, majority 1.00 × 5 and minority 0.99, 0.09, 0.07, 0.03, 0.02; Fe2, majority 1.00 × 5 and minority 0.99, 0.09, 0.07, 0.03 × 2.", "The electrons with a U may settle in several states, and this is the lowest that a search found in this cell.", "The band gap runs from the top of the valence bands at the zone-boundary point k = (0, 0, 0.5) in the minority spin to the bottom of the conduction bands at Γ in the other. The least direct gap within one spin lies at Γ. Here k is in the reciprocal axes of the conventional cell."]}, "run_times": {"relaxation_and_ground_state": ["The learned potential PET-OMat, first guess at the structure, which DFT may not use (13 atoms): 9 s on 4 vCPUs (Intel Xeon).", "r²SCAN+U single point, 17 runs: from 6 s (13 atoms, 32 k-points, light settings) to 44 s (13 atoms, 60 k-points, spin-polarised) on 4 vCPUs (Intel Xeon), summing to 5.8 min.", "r²SCAN+U single point, 9 runs (spin-polarised): from 9 s (26 atoms, 16 k-points, light settings) to 29 s (26 atoms, 108 k-points) on 16 vCPUs (Intel Xeon), summing to 2.8 min.", "r²SCAN+U search for the lowest filling of the orbitals, 2 runs (13 atoms, 16 k-points, spin-polarised, light settings): 20 s to 2.4 min each on 4 vCPUs (Intel Xeon).", "r²SCAN+U relaxation (13 atoms, 60 k-points, spin-polarised, 6 steps): 15 s on 16 vCPUs (Intel Xeon).", "r²SCAN+U single point with band energies, 2 runs (13 atoms, 216 k-points, spin-polarised): 10 s (bands at 10 k-points) and 19 s (bands at 110 k-points) on 16 vCPUs (Intel Xeon).", "Together these used 92 vCPU-minutes."]}}